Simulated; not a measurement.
{"formula": "Na3In3TcO8", "space_group": "R-3m", "property": "magnetic ground state among collinear orders", "method": {"name": "r²SCAN", "program": "dft", "known_error": "On insulators without a U in our tests, it told rightly whether a magnet has a net moment or is an antiferromagnet in 124 of 135, missed measured ordered moments by 0.4 μB on average, and gave an order to 9 of 22 that really have none. Its competing phases and elements may have used any of our builds. Put on one zero, their energies agreed within 0.13 meV per atom in nine of ten, but about one magnetic run in fifty ended in another state."}, "notes": ["The moments are spins alone, and a site's is that within a sphere whose radius is about 0.4 of its atom's shortest bond. That holds only a third to three quarters of a 4d or 5d ion's spin.", "A label such as O2 counts that element's sites, in the structure's order."], "caution": "Some of these results are doubtful; see the notes after them.", "values": {"magnetic_order": "antiferromagnetic", "kind_of_order_is_decided_in_this_method": true, "net_moment_μB_per_formula_unit": 0.0, "site_moments_μB": {"Tc": [1.77, -1.77], "O2": [0.04, -0.04]}, "list_of_orders": [{"order": "the ground state's order (spins opposed in 2/3 of the Tc–Tc pairs at 6.43 Å and 2/3 at 6.59 Å)", "energy_meV_per_magnetic_atom": -8.4}, {"order": "spins opposed in 2/3 of the Tc–Tc pairs at 6.43 Å and 1/3 at 6.59 Å", "energy_meV_per_magnetic_atom": -8.3}, {"order": "spins opposed in none of the Tc–Tc pairs at 6.43 Å and all at 6.59 Å", "energy_meV_per_magnetic_atom": -0.5}, {"order": "parallel spins", "energy_meV_per_magnetic_atom": 0}]}, "structure": {"cell": {"a": 6.427, "c": 16.348}, "sites": [["Na", "9d", 0.5, 0, 0.5], ["In", "9e", 0.5, 0, 0], ["Tc", "3a", 0, 0, 0], ["O", "6c", 0, 0, 0.2632], ["O", "18h", 0.155, 0.845, 0.0665]], "relaxed_in": "r²SCAN", "starting_structure": "a calculated one from the Alexandria database"}, "ground_state": {"method": "r²SCAN", "program": "dft", "energy_above_hull_meV_per_atom": 20}, "notes_on_the_results": {"notes": ["By their coarse meshes of k-points, the list's energies can be several meV off.", "Spins are opposed in 2/3 of the Tc–Tc pairs at 6.43 Å and in 2/3 at 6.59 Å. The spins form alternating (012) layers, 4.6 Å apart. With its spins parallel, the net moment is 3.00 μB per formula unit, which counts the spin outside the spheres too.", "This is the lowest state found from five collinear starts. The list's distances and energies, per Tc, are from rougher runs with fewer k-points, on the structure relaxed from parallel spins. With the full k-points, and relaxed only where that promised a gain, this state lies 8.4 meV per Tc below parallel spins. Relaxing this order promised next to no gain, so its structure is the one to which the parallel start relaxed. The list leaves out the state without moments, which lies at +1671.", "Without a U, the gap in r²SCAN of a compound with moments on an open d shell can be several times too narrow."]}}